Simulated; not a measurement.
{"formula": "In7GaO12", "space_group": "C2/c", "property": "spin–orbit splittings at the band edges", "method": {"name": "r²SCAN with spin–orbit coupling", "program": "dft", "known_error": "In our tests on 11 semiconductors with no atom heavier than tellurium, r²SCAN's split-off energies were typically 5% under the measured ones (in Carrier and Wei, arXiv:cond-mat/0403409), while its gaps are usually too narrow, and its spin splittings have had only one test against measurement (Sakano et al., arXiv:1205.3005)."}, "notes": ["The bands, and so the gap, were made self-consistent with spin–orbit coupling, with no atom moved.", "The crystal has an inversion, which with time reversal keeps every level twofold, so no band's spins are split.", "Coordinates of k are in the reciprocal axes of the conventional cell.", "The remaining notes are on the crystal's structure and ground state.", "The gap of an oxide of Zn, Cd, In or tetravalent Sn in r²SCAN is often half the real one."], "values": {"r²SCAN_gap_without_the_coupling_eV": 1.71, "r²SCAN_gap_with_the_coupling_eV": 1.71, "valence_top_at": "near k = (0.08, 0, 0.21)", "conduction_bottom_at": "Γ", "valence_spin_splitting_meV": 0, "valence_spin_splitting_coefficient_α_eV_Å": 0, "conduction_spin_splitting_meV": 0, "conduction_spin_splitting_coefficient_α_eV_Å": 0}, "structure": {"cell": {"a": 14.171, "b": 10.045, "c": 10.043, "beta": 134.84}, "sites": [["In", "4a", 0, 0, 0], ["In", "4e", 0, 0.2204, 0.25], ["In", "4e", 0, 0.7093, 0.25], ["In", "8f", 0.2148, 0.2512, 0.7178], ["In", "8f", 0.2446, 0.4973, 0.5299], ["Ga", "4b", 0, 0.5, 0], ["O", "8f", 0.0841, 0.3729, 0.4545], ["O", "8f", 0.098, 0.1341, 0.7419], ["O", "8f", 0.1269, 0.3665, 0.0392], ["O", "8f", 0.1336, 0.4155, 0.7617], ["O", "8f", 0.1346, 0.1396, 0.2293], ["O", "8f", 0.1398, 0.0983, 0.5065]], "relaxed_in": "r²SCAN", "starting_structure": "an ordered model of a disordered alloy, made by putting other elements into a structure from the Materials Project or the Crystallography Open Database and relaxing it with the learned potential PET-OMat"}, "ground_state": {"method": "r²SCAN", "program": "dft", "energy_above_hull_meV_per_atom": 19, "magnetic_order": "none"}, "notes_on_the_results": {"notes": ["Without the coupling, neither edge is a threefold level that lies clear of the other bands, so no split-off energy is given."]}, "run_times": {"this_property": ["r²SCAN+SOC single point with band energies (40 atoms, 24 k-points, with a search for the band edges over many further k-points): 29 s on 16 vCPUs (AMD EPYC)."]}}